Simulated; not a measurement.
{"formula": "BaHI3O9", "space_group": "P2_1/c", "property": "point defect", "of": {"defect": "F on O's site", "site": ["O", "4e", 0.3375, 0.7019, 0.7367]}, "method": {"name": "DD-RSH-CAM supercell at one k-point, with the atoms held where r²SCAN left them after a search in PBEsol, and corrected for its size", "program": "VASP 6.6.1, with our DFT code for the band gap and the permittivities, and pydefect 0.10.1 for the correction", "known_error": "Seventeen donors' levels were 0.19 eV from measured ones on average, but the six deeper than 0.1 eV were 0.4 off and the worst 1.7."}, "notes": ["In our tests on nine oxides of Zn, Cd or main-group metals, DD-RSH-CAM's gap was always wider than the measured one, by 0.7 eV on average. So this gap may be too wide, and levels may lie nearer one edge or both than is given.", "The remaining notes are on the crystal's structure and ground state.", "The gap in r²SCAN is typically 20 to 30% too narrow, by our tests.", "With spin–orbit coupling a gap in r²SCAN is usually too narrow, so it needn't be nearer the real one than the gap without."], "caution": "Some of these results are doubtful; see the notes after them.", "structure": {"cell": {"a": 7.793, "b": 8.038, "c": 13.849, "beta": 92.76}, "sites": [["Ba", "4e", 0.1513, 0.2041, 0.001], ["H", "4e", 0.2817, 0.6635, 0.6759], ["I", "4e", 0.0299, 0.5095, 0.2318], ["I", "4e", 0.3219, 0.6696, 0.9667], ["I", "4e", 0.4335, 0.2054, 0.2715], ["O", "4e", 0.0071, 0.1889, 0.6701], ["O", "4e", 0.0527, 0.5469, 0.6526], ["O", "4e", 0.1623, 0.1031, 0.3287], ["O", "4e", 0.1804, 0.5526, 0.0415], ["O", "4e", 0.2329, 0.6277, 0.4874], ["O", "4e", 0.3375, 0.7019, 0.7367], ["O", "4e", 0.3378, 0.1005, 0.8045], ["O", "4e", 0.4031, 0.2152, 0.1421], ["O", "4e", 0.485, 0.1758, 0.4524]], "relaxed_in": "r²SCAN", "starting_structure": "a measured one from the Crystallography Open Database"}, "values": {"host_band_gap_eV": 6.14, "stable_charges": [1, -1], "transition_levels": [{"charges": "+1/-1", "above_valence_band_eV": 3.63, "below_conduction_band_eV": 2.51}]}, "ground_state": {"method": "r²SCAN", "program": "our DFT code", "energy_above_hull_meV_per_atom": 0, "magnetic_order": "none"}, "notes_on_the_results": {"notes": ["Charges from +1 to −1 were calculated, in a supercell of 112 atoms whose images lie 11.2 Å apart. There, at one mean-value k-point, away from Γ, VASP relaxed 14 defect structures with PBEsol, and then, with r²SCAN, the best at each charge that the defect held. A relaxation stops, often at its first step in the second functional, once it is predicted to gain under 4 meV more in the first or 8 meV in the second, and that gain is counted. One that runs out of steps may have up to 50 meV left. The size correction (after Kumagai and Oba) uses a static permittivity of 9.0 to 11.4 by axis. Of three sites it is on the one that is lowest at a charge of +1, by 0.08 and 0.15 eV in PBEsol. Its other charges were started only there, and on another site its levels may differ. Of the nine sites that O has, only three were calculated.", "VASP then ran DD-RSH-CAM on three of the defect's structures and on the perfect cell, with the atoms held. Those are the states that were stable in r²SCAN or might become so, and the hybrid hasn't tested any other charge. The valence-band top is the perfect cell's highest level, moved by r²SCAN's step from its k-point to the true top, and the gap of 6.1 eV is DD-RSH-CAM's by our DFT code. These values leave out spin–orbit coupling, which narrows the ground state's gap by 0.11 eV. DD-RSH-CAM's share of exact exchange falls from 100% at short range to 27% at long range, which is the inverse of the crystal's electronic permittivity, and is half way between at 0.4 Å.", "As the Fermi level rises through the gap, the defect's charge goes from +1 to −1. (+1/−1) lies 3.63 eV above the valence-band top and 2.51 eV below the conduction-band bottom. It takes more than one electron at once (negative U), and there the charge 0 lies 0.29 eV higher.", "Counting from the valence-band top, the study from r²SCAN's energies, in HSE06's gap of 4.7 eV, has (+1/−1) at 2.69 eV. That puts (+1/−1) 2.05 eV below HSE06's conduction-band bottom.", "At a charge of +1, it has 1 H at 1.67 Å and 1 I at 2.06 Å, where O had 1 H at 0.98 Å and 1 I at 1.94 Å, and one H atom has moved 1.0 Å away from the defect's site. At a charge of −1, it has 1 H at 1.04 Å, where O had 1 H at 0.98 Å, and lies 2.1 Å off the site, and one H atom has moved 1.2 Å away from the defect's site.", "At a charge of −1, DD-RSH-CAM leaves a force of 1.3 eV/Å, net of any in the perfect cell, on an atom, so that state might gain up to some tenths of an eV by relaxing.", "At a charge of −1 it has moved so far that it is really an interstitial beside a vacancy. Only the nearest neighbours are listed, so longer bonds may be left out.", "The remaining notes are on the crystal's structure and ground state.", "The ground state's band edges weren't searched for again with spin–orbit coupling, so its gap with that may be too wide."]}, "run_times": {"this_property": ["Our DFT code, r²SCAN DFPT permittivity and Born charges with their ground state (56 atoms, 12 k-points, further k-points of its own for the field's response): 58 s on 16 vCPUs (AMD EPYC).", "Our DFT code, RPA@r²SCAN dielectric matrix at one q-point with its ground state (56 atoms, 1 k-point, 3,615 empty bands, 100 eV screening cutoff): 4.3 min on 16 vCPUs (Intel Xeon).", "Our DFT code, DD-RSH-CAM single point (56 atoms, 8 k-points): 2.8 min on 32 vCPUs (AMD EPYC).", "Our DFT code, DD-RSH-CAM's screened stand-in single point with band energies (56 atoms, 8 k-points, bands at 2 k-points): 8.3 min on 32 vCPUs (Intel Xeon).", "Our DFT code, r²SCAN single point (56 atoms, 12 k-points): 9 s on 16 vCPUs (AMD EPYC).", "Our DFT code, HSE06 single point with band energies (56 atoms, 8 k-points, bands at 2 k-points): 4.8 min on 32 vCPUs (AMD EPYC).", "Our DFT code, r²SCAN single point with band energies (56 atoms, 24 k-points, bands at 4 k-points): 20 s on 16 vCPUs (AMD EPYC).", "Our DFT code, r²SCAN DFPT Γ-point phonons, permittivity and Born charges with their ground state (56 atoms, 12 k-points, further k-points of its own for the field's response): 9.4 min on 16 vCPUs (Intel Xeon).", "pydefect, finite-size charge corrections, 14 runs: 2 s each on 4 vCPUs, summing to 28 s.", "Its runs, timed or not, include those on the perfect crystal, and the semilocal search for the defect's structures."]}}